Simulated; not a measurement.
{"formula": "Ag6ZnGa", "space_group": "P-1", "property": "orbital make-up of the electronic states", "method": {"name": "r²SCAN, with Löwdin's projections of the states", "program": "our DFT code", "known_error": "In our tests on 61 crystals, our DFT code and VASP agreed within 0.05 eV on a centre and 1 point on a share nine times in ten, but another choice of orbitals often changes a share by 10 to 60% of itself, and typically moves a centre by 0.1 eV, or by 0.3 for an early metal's d and 0.7 for a metal's p."}, "notes": ["Our DFT code projects the states on free atoms' orbitals, made orthogonal by Löwdin's method, and our own script averages over energy, so counts and shares are approximate.", "A shell's centre is the mean energy of the middle 80% of its filled states, over all its element's atoms, and its marks are the means around their 10% and 90% points. Its count includes its share of the bonds, so a formally empty shell has one too.", "In our tests against measurement (in arXiv:1505.05245 and arXiv:2007.11150), r²SCAN put the d states of Zn and Cd 1.6 to 3.2 eV too high.", "Energies are from the Fermi level, and states are counted down to −12 eV, or −17 for Zn 3d, Ga 4s and Ga 4p. A shell may have gaps between its marks, so its centre is a mean and needn't be a level. Weight in a distant band can pull a mark far out, and the centre too.", "Densities of states are of both spins, and are converged to about 5%, except beside narrow peaks and in dips. Those at the Fermi level are averaged over about 0.1 eV, so beside a steep edge they take in its tail.", "The remaining notes are on the crystal's structure and ground state.", "The crystal's structure is within 0.1 Å of space group R-3."], "caution": "Some of these results are doubtful; see the notes after them.", "structure": {"cell": {"a": 5.193, "b": 5.234, "c": 5.209, "alpha": 92.95, "beta": 92.95, "gamma": 92.85}, "sites": [["Ag", "2i", 0.0624, 0.7509, 0.4367], ["Ag", "2i", 0.249, 0.5656, 0.9359], ["Ag", "2i", 0.4366, 0.0643, 0.7509], ["Zn", "1a", 0, 0, 0], ["Ga", "1h", 0.5, 0.5, 0.5]], "relaxed_in": "r²SCAN", "starting_structure": "a calculated one from the Alexandria database"}, "values": {"filled_shells": {"Ag 4d": {"electrons_per_atom": 9.8, "centre_eV": -4.94, "lower_mark_eV": -6.2, "upper_mark_eV": -3.7}, "Zn 3d": {"electrons_per_atom": 10.0, "centre_eV": -7.57, "lower_mark_eV": -7.7, "upper_mark_eV": -6.8}, "Ga 4s": {"electrons_per_atom": 1.5, "centre_eV": -6.18, "lower_mark_eV": -8.5, "upper_mark_eV": -1.1}, "Ga 4p": {"electrons_per_atom": 2.6, "centre_eV": -3.11, "lower_mark_eV": -6.3, "upper_mark_eV": -0.4}}, "states_at_the_fermi_level_per_eV_per_atom": 0.37, "mean_states_per_eV_per_atom_in_ranges_from_the_fermi_level": {"−1.5 to 0 eV": 0.3, "−0.3 to 0 eV": 0.33, "0 to 0.3 eV": 0.34, "0 to 1.5 eV": 0.26}, "shares_at_the_fermi_level_percent": {"Ga 4p": 22, "Ag 4d": 11, "Ga 4s": 4, "the rest": 63}, "states_at_the_fermi_level_per_eV_per_atom_of_its_element": {"Ag 4d": 0.052, "Zn 3d": 0.006, "Ga 4s": 0.1, "Ga 4p": 0.65}}, "ground_state": {"method": "r²SCAN", "program": "our DFT code", "energy_above_hull_meV_per_atom": 83, "magnetic_order": "none"}, "notes_on_the_results": {"notes": ["Within 1.5 eV of the Fermi level the density of states, per eV and atom and averaged over about 0.1 eV, is highest (0.37) at the Fermi level. Within 1.5 eV of the Fermi level it is lowest (0.18) at +0.65 eV.", "The rest of the states lies in shells that aren't named, such as most elements' outer s, or in no orbital, as between the atoms. At the Fermi level it is so large that the named shells are a poor description. Most metals' empty p shells aren't projected on, so their neighbours' counts and shares take in part of that weight."]}, "run_times": {"this_property": ["Our DFT code, r²SCAN single point with density of states (8 atoms, 7×7×7 k-mesh, 13×13×13 k-mesh for the density of states): 96 s on 16 vCPUs (Intel Xeon)."]}}